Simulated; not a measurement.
{"formula": "Rb3Sc2PaS6", "space_group": "C2/m", "property": "plasma frequency and Fermi velocity", "method": {"name": "r²SCAN+rVV10", "program": "The DFT code and BoltzTraP2 26.3.1", "known_error": "In our tests on 28 metals, its plasma frequencies missed the measured ones by 13% in the median and were mostly too high, most of all in the magnets Fe and FeSn, at 1.7 and 2.6 times the measured."}, "notes": ["BoltzTraP2 interpolated the bands from 2086 irreducible k-points. The sums over the Fermi surface are at 300 K, without spin–orbit coupling. The plasma frequency is Drude's, unscreened. All electrons are taken to have one mean free path λ, which isn't calculated. Correlations that make electrons heavier are left out.", "In reality an actinide's 5f bands are much changed by spin–orbit coupling and by correlation, which are left out, so these figures are only a rough guide wherever those bands reach the Fermi level.", "These are the figures of the magnetic order that is given, and can change much with that order.", "The remaining notes are on the crystal's structure and ground state.", "Few compounds of Pa have been made, so a missing competing phase is likelier than usual.", "A partly filled 5f shell has several states in r²SCAN, and a calculation can end in one that is up to 0.1 eV per atom above the lowest, with another gap and another ranking of the magnetic orders.", "r²SCAN puts the filled 5f levels of protactinium too high and the empty ones too low, which can close a gap.", "r²SCAN+rVV10 can give a metal moments that are too large, or that the real one lacks, and can choose the wrong order."], "caution": "The crystal's structure or ground state is in some doubt; see the notes after the results.", "values": {"plasma_frequency_eV": 1.22, "rms_fermi_velocity_1e5_m_per_s": 1.75, "resistivity_times_mean_free_path_1e-16_ohm_m2": 63.3, "lowest_plasma_frequency_eV": 0.48, "highest_plasma_frequency_eV": 1.45, "resistivity_times_mean_free_path_along_best_axis_1e-16_ohm_m2": 45.6, "resistivity_times_mean_free_path_along_worst_axis_1e-16_ohm_m2": 276}, "structure": {"cell": {"a": 6.774, "b": 11.733, "c": 7.94, "beta": 106.54}, "sites": [["Rb", "2a", 0, 0, 0], ["Rb", "4g", 0, 0.3349, 0], ["Sc", "4h", 0, 0.1668, 0.5], ["Pa", "2d", 0, 0.5, 0.5], ["S", "4i", 0.2188, 0, 0.6897], ["S", "8j", 0.2357, 0.3278, 0.6903]], "relaxed_in": "r²SCAN+rVV10", "starting_structure": "a calculated one from the Alexandria database"}, "ground_state": {"method": "r²SCAN+rVV10", "program": "dft", "energy_above_hull_meV_per_atom": 29, "magnetic_order": "antiferromagnetic"}, "notes_on_the_results": {"notes": ["The plasma frequency is 1.45 eV along b, 1.45 along a and 0.48 normal to the ab plane, with a root mean square of 1.22. On their own k-mesh, these sums have 0.46 states per eV and atom at the Fermi level.", "The resistivity times λ is 45.6 × 10⁻¹⁶ Ω m² along b, 45.7 along a and 276 normal to the ab plane, with a harmonic mean of 63.3.", "The remaining notes are on the crystal's structure and ground state.", "The ground state's moments on protactinium are the spins alone, without the orbital moments that spin–orbit coupling brings. The real moments on protactinium, and their order, may be quite different, or they may vanish."]}, "run_times": {"this_property": ["r²SCAN+rVV10 single point with band energies, 13 runs (24 atoms, 180 k-points, spin-polarised): from 33 s (bands at 44 k-points) to 6.1 min (bands at 320 k-points) on 16 vCPUs, summing to 55 min.", "BoltzTraP2, band interpolation and Boltzmann transport, 5 runs (24 atoms, 18 bands): from 4 s (44 irreducible k-points) to 20 s (2,086 irreducible k-points) on 4 vCPUs (AMD EPYC), summing to 41 s.", "Together these used 15 vCPU-hours."]}}